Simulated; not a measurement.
{"molecule": "Ru(C4H6)(CO)3", "what": "The cross section and rate for the ionisation of (butadiene)tricarbonylruthenium by electrons, with its polarisability, in the gas", "formula": "C7H6O3Ru", "ligands": {"C4H6": "butadiene", "CO": "carbonyl"}, "about": "Each species is calculated as one molecule in vacuum, in its lowest form found. Molecules are chosen to fill series, and some have never been made.", "series": ["The ions of M(C4H6)(CO)3, in the gas", "The ions of Ru(CO)3L (L neutral), in the gas", "The ions of Ru(C4H6)(CO)ₙ, in the gas"], "method": {"structure": "The lowest form found of the neutral, a singlet, from starts that the learned potential OrbMol-v2 proposed. It was relaxed in ωB97X-D3(BJ), in PySCF.", "cross_section": "The binary-encounter-Bethe (BEB) model of Kim and Rudd (Phys. Rev. A 50, 3954), a formula with no fitted constant, on the binding and kinetic energies of Hartree–Fock orbitals from PySCF 2.15.1. Those are in def2-TZVP. The level with the largest share (91%) of the orbital that ωB97X-D3(BJ)'s ion lacks is moved to ωB97M-V's vertical ionisation energy, as is any that lies above that, and the others keep Hartree–Fock's energies, which are often too deep. The rates depend strongly on those levels, so they're rougher than the peak. It's the total over all the ions that a collision gives, but leaves out excitation followed by autoionisation. Orbitals of like energies are listed together. Atoms beyond Ne have that basis uncontracted, and SBKJC core potentials, after Huo and Kim (Chem. Phys. Lett. 319, 576). Ionisation from those cores is left out.", "on_G₀W₀'s_levels": "The same sum, on ωB97X-D3(BJ)'s orbitals in that basis, with their binding energies from PySCF's G₀W₀ (density-fitted, by analytic continuation), and with no level moved. Each estimates a band of the photoelectron spectrum, without spin–orbit coupling, though beyond about 20 eV a real band often breaks up into satellites. Levels that DFT puts deeper than 40 eV only keep DFT's energies, and are marked so. A level's make-up is Löwdin's, in the free atoms' orbitals.", "dipole_and_polarisability": "ωB97M-V without its VV10 term, in PySCF, with all electrons in x2c-TZVPPall and diffuse functions. The polarisability is the electronic part alone, from the dipole in small static fields."}, "checks_against_measurements": ["On 1 measured peak cross section of a transition metal's compound, BEB on Hartree–Fock's levels is off by 0.30 Å² (2.0%), but that is too few to judge. BEB on G₀W₀'s levels is off by 9.7%.", "The rates, and the cross sections away from the peak, aren't checked.", "On 23 measured first photoelectron bands of transition metals' compounds (mostly closed shells), G₀W₀ is off by a mean of 0.25 eV (2.6%) and at most 0.7 eV, which passes the limit of 5% that was set beforehand. Their deeper levels aren't checked.", "On 16 measured polarisabilities (of hydrides, halides, three metallocenes and OsO4), ωB97M-V is off by a mean of 0.31 Å³ (3.6%), which passes the limit of 6% that was set beforehand, as do its trends. It had no case like this one, so this counts as unchecked."], "vertical_ionisation_energy_eV": {"ωB97M-V": 8.3, "PBE0-D3(BJ)": 8.35, "r²SCAN-D4": 8.37, "B2GP-PLYP-D3(BJ)": 8.57}, "Hartree–Fock_orbitals_[binding_eV,kinetic_eV,electrons]": [[8.6, 39.8, 2, "moved to the ionisation energy"], [10.2, 37.4, 2], [10.5, 54.1, 2], [11.4, 60.1, 4], [12.7, 35.3, 2], [14.5, 30.6, 2], [14.5, 34.8, 2], [15.2, 34.3, 2], [16.6, 35.3, 2], [17.4, 52.8, 8], [17.8, 50.5, 8], [18.3, 47.0, 2], [19.0, 28.3, 2], [20.0, 34.3, 2], [22.0, 68.3, 6], [23.8, 35.9, 2], [26.6, 39.4, 2], [30.4, 39.4, 2], [41.1, 77.5, 6], [60.8, 59.6, 6], [88.2, 37.2, 2], [307.7, 436.1, 14], [562.1, 794.4, 6]], "BEB_cross_section_Å²": {"10 eV": 0.309, "12 eV": 1.08, "15 eV": 2.72, "20 eV": 6.32, "30 eV": 13.1, "50 eV": 19.3, "70 eV": 21.1, "100 eV": 21.2, "200 eV": 17.7, "500 eV": 10.8, "1000 eV": 6.63}, "its_peak": {"eV": 85, "Å²": 21.4}, "BEB_rate_coefficient_for_Maxwellian_electrons_m³_per_s": {"kT = 2 eV": {"value": 5.8e-16, "with_the_methods'_highest_and_lowest_ionisation_energies": [5.2e-16, 5.8e-16]}, "kT = 3 eV": {"value": 4.1e-15, "with_the_methods'_highest_and_lowest_ionisation_energies": [3.8e-15, 4.1e-15]}, "kT = 5 eV": {"value": 2.5e-14, "with_the_methods'_highest_and_lowest_ionisation_energies": [2.4e-14, 2.5e-14]}, "kT = 10 eV": {"value": 1.3e-13, "with_the_methods'_highest_and_lowest_ionisation_energies": [1.3e-13, 1.3e-13]}}, "on_G₀W₀'s_levels": {"G₀W₀_levels_[binding_eV,kinetic_eV,electrons,make-up]": [[8.3, 44.8, 2, "48% C 2p, 30% Ru 4d"], [9.2, 52.7, 4, "50% Ru 4d, 30% C 2p"], [9.4, 62.4, 2, "76% Ru 4d"], [10.1, 47.4, 2, "49% C 2p, 38% Ru 4d"], [11.8, 34.7, 2, "75% C 2p"], [13.3, 35.9, 2, "70% C 2p, 21% H 1s"], [13.5, 31.9, 2, "58% C 2p, 34% H 1s"], [13.9, 35.7, 2, "65% C 2p, 25% H 1s"], [15.0, 40.2, 2, "55% C 2p"], [15.6, 53.1, 14, "52% O 2p, 29% C 2p"], [15.9, 45.3, 2, "41% O 2p, 40% C 2p"], [15.9, 50.9, 2, "47% O 2p, 33% C 2p"], [17.2, 28.2, 2, "62% C 2p, 23% H 1s"], [18.0, 35.6, 2, "34% C 2p, 33% H 1s"], [18.8, 67.0, 6, "46% O 2p, 23% C 2s"], [20.9, 36.7, 2, "38% C 2s, 32% C 2p"], [23.0, 40.5, 2, "56% C 2s, 21% C 2p"], [25.9, 40.1, 2, "65% C 2s"], [34.6, 78.7, 6, "57% O 2s"], [53.8, 60.0, 6, "97% Ru 4p", "DFT's"], [77.2, 37.5, 2, "93% Ru 4s", "DFT's"], [281.5, 435.4, 14, "99% C 1s", "DFT's"], [525.2, 793.7, 6, "100% O 1s", "DFT's"]], "BEB_cross_section_Å²": {"10 eV": 0.513, "12 eV": 1.73, "15 eV": 3.87, "20 eV": 8.87, "30 eV": 16.8, "50 eV": 23.5, "70 eV": 25.3, "100 eV": 25.0, "200 eV": 20.5, "500 eV": 12.4, "1000 eV": 7.59}, "its_peak": {"eV": 80, "Å²": 25.4}, "BEB_rate_coefficient_for_Maxwellian_electrons_m³_per_s": {"kT = 2 eV": 8.6e-16, "kT = 3 eV": 5.9e-15, "kT = 5 eV": 3.4e-14, "kT = 10 eV": 1.7e-13}, "agreement": "Its first level, at 8.32 eV, is within 1% of ωB97M-V's vertical ionisation energy. Its peak is 19% above that on Hartree–Fock's levels, and its rate at kT = 3 eV is 45% above theirs."}, "in_ωB97M-V": {"dipole_moment_D": 1.88, "mean_polarisability_Å³": 18.6}, "atoms_in_ωB97X-D3(BJ)_Å": "Ru 0.000 0.000 0.000; C 1.709 -1.230 0.565; C 1.297 -0.436 1.692; C -0.055 -0.550 2.105; C -0.895 -1.450 1.360; H 2.701 -1.023 0.153; H 1.432 -2.288 0.532; H 1.939 0.332 2.135; H -0.451 0.128 2.866; H -0.525 -2.453 1.128; H -1.967 -1.417 1.576; C 1.118 1.369 -0.764; O 1.807 2.163 -1.210; C -0.408 -0.978 -1.599; O -0.638 -1.618 -2.515; C -1.546 1.146 0.045; O -2.478 1.806 0.085", "run_times": ["ωB97X-D3(BJ) relaxations of a neutral species, with its vibrations, and its single points in four functionals and with spin–orbit coupling, and its ions at that structure, its Hartree–Fock orbitals and its dipole in small fields, in PySCF (17 atoms): 895 s on 16 vCPUs (AMD EPYC).", "ωB97X-D3(BJ) single points of a neutral and its cation, with the neutral's Hartree–Fock orbitals and G0W0 levels, in PySCF (17 atoms): 177 s on 16 vCPUs (AMD EPYC)."]}